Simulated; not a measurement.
{"conductor": "Al3Li (L12)", "fault": "Li-rich antiphase boundary on (1 0 0), with the vector 1/2[1 -1 0]", "series": ["Planar faults in Al3Li (L12)"], "method_of_the_energies": "Plane-wave PAW DFT in our DFT code, at 0 K, without vibrations or spin–orbit coupling. The periodic cell has 36 atoms, and two faults about 18 Å apart, which an inversion makes alike. r²SCAN relaxed its atoms (to 0.015 eV/Å, on a coarser mesh, and without the program's test for saddles) and its third vector. The energies are single points on a mesh of 736 k-points in the whole zone, in 2 layers along the normal, with a Gaussian smearing of 0.15 eV extrapolated to none, and with the search for lower electronic states on. Those in PBEsol and RPBE are on r²SCAN's structures, scaled evenly to each method's own bulk volume. The plane waves fade out smoothly around 450 eV in r²SCAN, 450 eV in PBEsol and 450 eV in RPBE. The fault's energy is the excess over the perfect crystal, on the same k-points in the plane, so that much of their error cancels. This fault is off the crystal's composition, so its energy depends on the chemical potential of Al. It's given at that of elemental Al, the highest possible, at which the compound needn't be stable. It falls by 2.00 J/m² for each eV by which that potential is lower.", "method_of_the_resistance": "Landauer transmission at zero bias between two semi-infinite perfect crystals, from plane-wave PAW DFT in our DFT code, in r²SCAN, PBEsol and LAK (the meta-GGA of Lebeda, Aschebrock and Kümmel), all on one structure. The junction's potential comes from a slab of 50 atoms, with about 15 Å or more of each crystal, k-points that span 38 Å or more, a Gaussian smearing of 0.1 eV and no search for lower electronic states. The program then solved that slab again with Fermi–Dirac occupations at 300 K, on k-points that it chose for an error of 2% in the resistance (484 inequivalent ones in r²SCAN, where the table of runs counts the first run's). Each crystal's potential comes from a bulk run of its own. The plane waves fade out smoothly around 300 eV in r²SCAN, 300 eV in PBEsol and 570 eV in LAK. The conductance per area, G, is averaged over the electrons' energies at 300 K, with the atoms at rest, and is summed over 2,526 inequivalent k-points in r²SCAN, which the program refined. With G₁ and G₂ the perfect crystals' ballistic conductances, the specific resistance is 1/G − (1/G₁ + 1/G₂)/2, a formula that takes the arriving electrons' directions to be randomised. 1 fΩ m² is 10⁻¹⁵ Ω m². The junction is one fault of the periodic cell, cut midway to the next on each side, and not relaxed again.", "structure_found_by": "The crystal above a plane was moved by the vector, which has a part along the normal, so that atomic layers are missing or doubled there. The plane's place was chosen to leave it Li-rich. r²SCAN relaxed that from a shaken start, in its smallest repeat. So it's the sharp fault, with no search for a wider or rebuilt one.", "tests": "For four faults in Cu, Ru and NiAl, a cell about 1.5 times as long, on finer meshes, changed the energy by under 1% and the resistance by under 3%. On 15 ordered grain boundaries in 11 conductors, 25 Å of each crystal in the slab changed the resistance by at most 0.5%. As a second code, SIESTA with TBtrans repeated 21 of our smaller general boundaries and faults in PBEsol, on the same structures and by the same formula. Of those, 9 had guests, and all were drawn at random. Our DFT code's whole resistance differed from SIESTA's by a median 0.9%, and by at most 19%.", "lab_check": "We found no usable measurement of the resistance of a boundary or fault in such a compound. On elemental metals' clean boundaries this method missed its lab check, as in earlier studies, since real polycrystals resisted up to several times as much. These energies haven't been compared with measurements.", "geometry": {"r²SCAN_lattice_constants_A": [4.001, 4.001, 4.001], "further_slide_as_it_relaxed_A": 0.1, "Al_atoms_beyond_the_formula's_per_nm2": -12.5}, "energy_at_the_chemical_potential_of_elemental_Al_J_m2": {"r²SCAN": 0.145, "PBEsol": 0.152, "RPBE": 0.153}, "resistance": {"r²SCAN": {"specific_resistance_fOhm_m2": 0.455, "conductance_per_fOhm_m2": 0.6476, "perfect_crystal's_ballistic_conductance_per_fOhm_m2": 0.918, "percent_of_channels_reflected": 29.4, "program's_estimate_of_the_k_sum's_error_in_the_conductance_percent": 0.9}, "PBEsol": {"specific_resistance_fOhm_m2": 0.43, "conductance_per_fOhm_m2": 0.6683, "perfect_crystal's_ballistic_conductance_per_fOhm_m2": 0.938, "percent_of_channels_reflected": 28.7, "program's_estimate_of_the_k_sum's_error_in_the_conductance_percent": 1.0}, "LAK": {"specific_resistance_fOhm_m2": 0.476, "conductance_per_fOhm_m2": 0.6289, "perfect_crystal's_ballistic_conductance_per_fOhm_m2": 0.897, "percent_of_channels_reflected": 29.9, "program's_estimate_of_the_k_sum's_error_in_the_conductance_percent": 0.9}}, "its_range_across_methods_as_percent_of_their_mean": 10.0, "resistivity_that_one_such_fault_across_a_line_every_10_nm_would_add_uOhm_cm": {"r²SCAN": 4.55, "PBEsol": 4.3, "LAK": 4.76}, "copper_by_the_same_methods": {"of": "the mean of six asymmetric high-angle grain boundaries", "specific_resistance_fOhm_m2": {"r²SCAN": 0.185, "PBEsol": 0.184, "LAK": 0.19}, "this_one's_over_that": {"r²SCAN": 2.5, "PBEsol": 2.3, "LAK": 2.5}}, "the_fault": {"about": "In r²SCAN, against the perfect crystal with as many atoms, so that the excess volume and the changes in pairs include the change of composition. An atom is disturbed if its dozen or so nearest neighbours lie, as a root mean square, over 0.28 Å from their places on either side, where one of the wrong element counts as missing.", "repeat's_area_A2": 16.0, "excess_volume_A3_per_A2": -0.03, "disturbed_atoms_per_nm2": 25.0, "thickness_of_their_layer_A": 2.1, "change_in_pairs_within_3.42_A_per_nm2": {"Li–Li": 12.5, "Li–Al": 12.5, "Al–Al": -25.0}, "shortest_distances_A": {"Li–Li": {"here": 2.87, "in_the_bulk": 4.0}, "Li–Al": {"here": 2.78, "in_the_bulk": 2.83}, "Al–Al": {"here": 2.79, "in_the_bulk": 2.83}}, "roomiest_hole's_distance_to_its_atoms_A": {"here": 2.0, "in_the_bulk": 2.0}}, "structure": {"repeat_in_the_plane_A": [[4.0009, 0.0, 0.0], [0.0, 4.0009, 0.0]], "lower_crystal": {"fills_the_heights_below_A": -1.0, "vectors_A": [[-4.0009, 0.0, 0.0], [0.0, -4.0009, 0.0], [0.0, 0.0, 4.0009]], "atoms_A": [["Li", 0.0, 0.0, 0.0], ["Al", -2.0, 0.0, 2.0], ["Al", 0.0, -2.0, 2.0], ["Al", -2.0, -2.0, 0.0]]}, "atoms_between_A": [["Li", 0.0, 0.0, 0.0], ["Al", 2.0, 2.0, 0.0], ["Al", 0.002, 1.995, 1.994], ["Al", 2.003, 3.996, 2.001], ["Al", 2.006, 1.991, 3.996], ["Li", 0.005, 3.991, 3.999], ["Al", 0.007, 1.984, 5.982], ["Al", 2.007, 3.984, 6.032], ["Li", 0.01, 3.978, 7.961], ["Al", 2.009, 1.978, 7.984], ["Al", 0.015, 1.97, 9.995], ["Li", 2.014, 3.97, 10.018], ["Al", 0.017, 3.964, 11.948], ["Al", 2.017, 1.963, 11.998], ["Li", 2.019, 3.958, 13.98], ["Al", 0.019, 1.957, 13.983], ["Al", 0.022, 3.953, 15.978], ["Al", 2.022, 1.952, 15.985], ["Li", 2.025, 3.947, 17.979], ["Al", 0.024, 1.947, 17.979]], "upper_crystal": {"fills_the_heights_above_A": 18.98, "vectors_A": [[-4.0009, 0.0, 0.0], [0.0, -4.0009, 0.0], [0.0, 0.0, 4.0009]], "atoms_A": [["Li", 2.025, -0.054, 17.979], ["Al", 0.024, -0.054, 19.98], ["Al", 2.025, -2.054, 19.98], ["Al", 0.024, -2.054, 17.979]]}}, "run_times": ["r²SCAN relaxation of the bulk, in our DFT code (4 atoms): 6 s on one H100.", "r²SCAN relaxation of the faulted cell, in our DFT code (36 atoms): 19 s on 16 vCPUs (AMD EPYC).", "r²SCAN single points of the grains' perfect crystals, in our DFT code, 2 runs (4 atoms): 16 to 80 s each on 16 vCPUs (Intel Xeon, Intel Xeon 6975P-C).", "r²SCAN single point of the bicrystal, in our DFT code (36 atoms): 404 s on 16 vCPUs (Intel Xeon 6975P-C).", "PBEsol relaxation of the bulk, in our DFT code (4 atoms): 7 s on one H100.", "PBEsol single point of the bicrystal, in our DFT code (36 atoms): 333 s on 16 vCPUs (Intel Xeon 6975P-C).", "PBEsol single points of the grains' perfect crystals, in our DFT code (4 atoms): 24 s on 16 vCPUs (AMD EPYC).", "RPBE relaxation of the bulk, in our DFT code (4 atoms): 7 s on one H100.", "RPBE single point of the bicrystal, in our DFT code (36 atoms): 508 s on 16 vCPUs (Intel Xeon).", "RPBE single points of the grains' perfect crystals, in our DFT code (4 atoms): 42 s on 16 vCPUs (Intel Xeon 6975P-C).", "r²SCAN relaxation of the bulk, in our DFT code (1 atoms): 5 s on 16 vCPUs (AMD EPYC).", "r²SCAN single point of elemental Al, in our DFT code (1 atoms): 7 s on one H200.", "PBEsol relaxation of the bulk, in our DFT code (1 atoms): 5 s on 16 vCPUs (AMD EPYC).", "PBEsol single point of elemental Al, in our DFT code (1 atoms): 6 s on 16 vCPUs (AMD EPYC).", "RPBE relaxation of the bulk, in our DFT code (1 atoms): 6 s on 16 vCPUs (AMD EPYC).", "RPBE single point of elemental Al, in our DFT code (1 atoms): 6 s on 16 vCPUs (AMD EPYC).", "r²SCAN transmission in our DFT code (50 atoms): 332 s on 32 vCPUs (AMD EPYC).", "PBEsol transmission in our DFT code (50 atoms): 482 s on 32 vCPUs (AMD EPYC).", "LAK transmission in our DFT code (50 atoms): 897 s on 32 vCPUs (AMD EPYC)."]}